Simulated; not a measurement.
{"formula": "Sr2ZnMoO6", "space_group": "I4/m", "property": "point defect", "of": {"defect": "Mn on Zn's site"}, "method": {"name": "HSE06 supercell at one k-point, with the atoms held where r²SCAN left them after a search in PBEsol, and corrected for its size", "program": "VASP 6.6.1, with our DFT code for the band gap and the permittivities, and pydefect 0.10.1 for the correction", "known_error": "Twelve levels of V to Ni in five semiconductors, none an oxide or halide, lay 0.2 eV too near the valence band on average and up to 0.75."}, "notes": ["Charges from +5 to −1 were calculated, in a supercell of 60 atoms whose images lie 9.7 Å apart. There, at one mean-value k-point, away from Γ, VASP relaxed 38 defect structures with PBEsol, and then, with r²SCAN, the best at each charge that the defect held. A relaxation stops, often at its first step in the second functional, once it is predicted to gain under 4 meV more in the first or 8 meV in the second, and that gain is counted. One that runs out of steps may have up to 50 meV left. The size correction (after Kumagai and Oba) uses a static permittivity of 30 to 37 by axis.", "Only the nearest neighbours are listed, so longer bonds may be left out.", "In such a compound of Mo, HSE06's gap may be too wide as well as too narrow, and the levels' depths err with it.", "The remaining notes are on the crystal's structure and ground state.", "The gap in r²SCAN is typically 20 to 30% too narrow, by our tests."], "caution": "Some of these results are doubtful; see the notes after them.", "structure": {"cell": {"a": 5.562, "c": 8.019}, "sites": [["Sr", "4d", 0, 0.5, 0.25], ["Zn", "2a", 0, 0, 0], ["Mo", "2b", 0, 0, 0.5], ["O", "4e", 0, 0, 0.2607], ["O", "8h", 0.2189, 0.302, 0]], "relaxed_in": "r²SCAN", "starting_structure": "a measured one from the Crystallography Open Database"}, "values": {"host_band_gap_eV": 3.64, "stable_charges": [4, 3, 2, 1, 0], "transition_levels": [{"charges": "+4/+3", "above_valence_band_eV": 0.28, "below_conduction_band_eV": 3.36}, {"charges": "+3/+2", "above_valence_band_eV": 0.55, "below_conduction_band_eV": 3.09}, {"charges": "+2/+1", "above_valence_band_eV": 2.3, "below_conduction_band_eV": 1.35}, {"charges": "+1/0", "above_valence_band_eV": 2.72, "below_conduction_band_eV": 0.92}]}, "ground_state": {"method": "r²SCAN", "program": "our DFT code", "energy_above_hull_meV_per_atom": 3, "magnetic_order": "none"}, "notes_on_the_results": {"notes": ["VASP then ran HSE06 on six of the defect's structures and on the perfect cell, with the atoms held. Those are the states that were stable in r²SCAN or might become so, with any other spin that lay lowest in PBEsol but that neither of the two could hold, and the hybrid hasn't tested any other charge. The valence-band top is the perfect cell's highest level, moved by r²SCAN's step from its k-point to the true top, and the gap of 3.6 eV is HSE06's by our DFT code.", "As the Fermi level rises through the gap, the defect's charge goes from +4 to +3, then +2, then +1, then 0. (+4/+3) lies 0.28 eV above the valence-band top and 3.36 eV below the conduction-band bottom. (+3/+2) lies 0.55 eV above the valence-band top and 3.09 eV below the conduction-band bottom. (+2/+1) lies 2.30 eV above the valence-band top and 1.35 eV below the conduction-band bottom. (+1/0) lies 2.72 eV above the valence-band top and 0.92 eV below the conduction-band bottom. No negative state was found to be stable in the gap.", "Counting from the valence-band top, the study from r²SCAN's energies, in the same gap, has (+5/+4) at 0.70 eV; (+4/+3) at 0.86 eV; (+3/+2) at 1.02 eV; (+2/+1) at 2.87 eV; (+1/0) at 2.97 eV.", "At a charge of +3, with two unpaired electrons and 74% of the atoms' spin on one Mn, it has 6 O at 1.83 to 1.97 Å, where Zn had 6 O at 2.08 Å. At a charge of +2, with three unpaired electrons and 95% of the atoms' spin on one Mn, it has 6 O at 1.91 to 1.96 Å, where Zn had 6 O at 2.08 Å. At a charge of +4, with one unpaired electron and 62% of the atoms' spin on one Mn, it has 5 O at 1.69 to 1.83 Å, where Zn had 6 O at 2.08 Å (of which 1 O is now 2.35 Å away). At a charge of +1, with four unpaired electrons and 94% of the atoms' spin on one Mn, it has 6 O at 1.91 to 2.12 Å, where Zn had 6 O at 2.08 Å. At a charge of 0, with five unpaired electrons and 92% of the atoms' spin on one Mn, it has 6 O at 2.07 to 2.10 Å, where Zn had 6 O at 2.08 Å.", "At a charge of +3, HSE06 leaves a force of 1.7 eV/Å, net of any in the perfect cell, on an atom, so that state might gain up to some tenths of an eV by relaxing.", "Where Mn has a partly filled d or f shell, its levels are less sure, since its structures and spins come from semilocal functionals, and a hybrid too can misplace such a shell. That near the valence-band top, and at so high a charge, (+4/+3) may not lie in the gap at all, given the error of the correction for the cell's size."]}, "run_times": {"this_property": ["Our DFT code, r²SCAN single point (10 atoms, 4×4×4 k-mesh): 12 s on 4 vCPUs (AMD EPYC 7R43).", "Our DFT code, HSE06 single point with band energies (10 atoms, 4×4×4 k-mesh, bands at 4 k-points): 35 s on 16 vCPUs (AMD EPYC).", "Our DFT code, r²SCAN single point with band energies (10 atoms, 6×6×6 k-mesh, bands at 4 k-points): 8 s on 4 vCPUs (AMD EPYC).", "Our DFT code, r²SCAN DFPT Γ-point phonons, permittivity and Born charges with their ground state (10 atoms, 5×5×5 k-mesh, further k-points of its own for the field's response): 21 s on 16 vCPUs (AMD EPYC).", "pydefect, finite-size charge corrections, 48 runs: 2 to 4 s each on 4 vCPUs (AMD EPYC), summing to 1.9 min.", "Its runs, timed or not, include those on the perfect crystal, and the semilocal search for the defect's structures."]}}